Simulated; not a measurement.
{"formula": "ZrSiSe", "space_group": "P4/nmm", "property": "dilute substitutional solute", "of": {"solute": "Mn"}, "method": {"name": "r²SCAN supercell, relaxed in a fixed cell and corrected for its strain", "program": "dft", "known_error": "In pure non-magnetic metals, plain r²SCAN missed 22 measured heats of solution by 0.13 eV on average and up to 0.5, 32 changes of volume by 0.6 Å³ and up to 3.8, with transition metals' the worst, and 18 bindings with a vacancy by 0.07 eV and up to 0.2, and all three heats at saturation were 0.3 to 0.7 eV too high; no compound was checked."}, "notes": ["One atom of Mn took the place of one of Zr or Si or Se in a supercell of 48 atoms that repeats every 10.2 Å, and the atoms were relaxed in the fixed cell. Each of three unlike sites was calculated."], "structure": {"origin_choice": 2, "cell": {"a": 3.604, "c": 8.681}, "sites": [["Zr", "2c", 0.25, 0.25, 0.2485], ["Si", "2a", 0.75, 0.25, 0], ["Se", "2c", 0.25, 0.25, 0.6301]], "relaxed_in": "r²SCAN", "starting_structure": "a measured one from the Crystallography Open Database"}, "values": {"replaces": "Zr", "heat_of_solution_from_its_element_eV": 0.44, "chemical_potential_of_the_replaced_atom_for_that_heat_from_its_element_eV": -2.5, "heat_of_solution_at_saturation_eV": 1.2, "change_of_volume_Å3_per_solute_atom": -2.1, "solute_moment_μB": 3.9}, "ground_state": {"method": "r²SCAN", "program": "dft", "energy_above_hull_meV_per_atom": 0, "magnetic_order": "none"}, "notes_on_the_results": {"notes": ["Its heat of solution on Zr is 0.44 eV, counted from antiferromagnetic δ-Mn (space group Im-3m, lower in r²SCAN than its usual form). That is for the growth of the host that favours the solute most, with a chemical potential, counted from the element at 0 K, of −2.50 eV for Zr, in equilibrium with elemental Si and solid ZrSe₂ from the Materials Project. The heat would be 1.27 eV on Si and 2.50 eV on Se, in the growth that favours each. So those differences needn't be site preferences. The Mn prefers the site of Zr to that of Si by 1.30 eV where the host is grown poorest in Zr, and the site of Si to that of Zr by 0.17 eV where it is poorest in Si or Se. At saturation the heat on Zr is 1.20 eV, with chemical potentials, counted from the elements at 0 K, of −0.76 eV for Mn and −2.50 eV for Zr, in equilibrium with elemental Si and solid MnSe from the Materials Project. The higher the heat at saturation, the less dissolves.", "With the Mn on Zr, relaxing moves the nearest atoms: 4 Se by 0.04 Å inwards; 4 Si by 0.02 Å outwards. The Mn ends 0.27 Å off the site, and as nearest neighbours has 4 Si at 2.63 Å and 4 Se at 2.84 Å. By the cell's stress and the host's bulk modulus, each atom of Mn would shrink the crystal by 2.1 Å³, or 11% of a mean atom's volume. The Mn has a moment of 3.87 μB. A real solute's may fluctuate or be screened, which this calculation can't show, and its size and heat depend on it. The cell has a net moment of 3.89 μB, along the solute's.", "On Si the Mn would change the volume by +3.9 Å³, has a moment of 3.55 μB, and has 4 Si at 2.55 Å and 4 Zr at 2.88 Å. On Se it would change the volume by −2.5 Å³, ends 0.54 Å off the site, has a moment of 4.11 μB, and has 5 Zr at 2.91 to 3.01 Å and 4 Se at 2.96 Å.", "No site between the atoms was calculated. Each cell was relaxed again after the Mn had been pushed 0.3 Å off its place, so that no symmetry could hold it. That gained no more than 0.02 eV. A lower form may still have been missed. Zero-point motion and the entropy of vibrations are left out."]}, "run_times": {"this_property": ["Choice of a supercell: 3 s on 16 vCPUs (AMD EPYC).", "r²SCAN single point, 3 runs (6 atoms, 1,600 k-points): 13 to 14 s each on 4 vCPUs (AMD EPYC), summing to 40 s.", "r²SCAN single point, 6 runs (48 atoms, spin-polarised): from 23 s (16 k-points) to 2.3 min (200 k-points) on 16 vCPUs (AMD EPYC), summing to 7.7 min.", "r²SCAN relaxation in a fixed cell, 12 runs (48 atoms, 16 k-points): from 18 s (4 steps) to 93 s (spin-polarised, 5 steps) on 16 vCPUs (AMD EPYC), summing to 8.4 min.", "Together these used 4.4 vCPU-hours.", "Its runs, timed or not, include those on the perfect crystal, but not any shared ones behind its elements' energies and its competing phases."]}}